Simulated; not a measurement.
{"formula": "Ba2AuSi", "space_group": "Cmcm", "property": "orbital make-up of the electronic states", "method": {"name": "r²SCAN, with Löwdin's projections of the states", "program": "our DFT code", "known_error": "In our tests on 61 crystals, our DFT code and VASP agreed within 0.05 eV on a centre and 1 point on a share nine times in ten, but another choice of orbitals often changes a share by 10 to 60% of itself, and typically moves a centre by 0.1 eV, or by 0.3 for an early metal's d and 0.7 for a metal's p."}, "notes": ["Our DFT code projects the states on free atoms' orbitals, made orthogonal by Löwdin's method, and our own script averages over energy, so counts and shares are approximate.", "A shell's centre is the mean energy of the middle 80% of its filled states, over all its element's atoms, and its marks are the means around their 10% and 90% points. Its count includes its share of the bonds, so a formally empty shell has one too.", "Energies are from the Fermi level, and states are counted down to −12 eV, or −17 for Ba 5p and Si 3p. A shell may have gaps between its marks, so its centre is a mean and needn't be a level. Weight in a distant band can pull a mark far out, and the centre too.", "Densities of states are of both spins, and are converged to about 5%, except beside narrow peaks and in dips. Those at the Fermi level are averaged over about 0.1 eV, so beside a steep edge they take in its tail.", "The rest of the states lies in shells that aren't named, such as most elements' outer s, or in no orbital, as between the atoms. Most metals' empty p shells aren't projected on, so their neighbours' counts and shares take in part of that weight.", "The empty d shell of Ba is projected on for the shares, and not for the counts.", "The d shell of Ba is wide enough to take in part of the neighbours' states, so its weight at the Fermi level can be too high.", "These states are calculated without spin–orbit coupling, which would split Au 5d and Ba 5p."], "structure": {"cell": {"a": 4.967, "b": 26.232, "c": 4.296}, "sites": [["Ba", "4c", 0, 0.0646, 0.25], ["Ba", "4c", 0, 0.3145, 0.25], ["Au", "4c", 0, 0.1903, 0.25], ["Si", "4c", 0, 0.4739, 0.25]], "relaxed_in": "r²SCAN", "starting_structure": "a calculated one from the Alexandria database"}, "values": {"filled_shells": {"Ba 5p": {"electrons_per_atom": 6.0, "centre_eV": -14.11, "lower_mark_eV": -14.5, "upper_mark_eV": -13.7}, "Au 5d": {"electrons_per_atom": 9.8, "centre_eV": -4.83, "lower_mark_eV": -5.0, "upper_mark_eV": -4.7}, "Si 3p": {"electrons_per_atom": 3.5, "centre_eV": -2.03, "lower_mark_eV": -6.4, "upper_mark_eV": -0.5}}, "states_at_the_fermi_level_per_eV_per_atom": 0.6, "mean_states_per_eV_per_atom_in_ranges_from_the_fermi_level": {"−1.5 to 0 eV": 0.49, "−0.3 to 0 eV": 0.61, "0 to 0.3 eV": 0.51, "0 to 1.5 eV": 0.86}, "shares_at_the_fermi_level_percent": {"Ba 5d": 56, "Si 3p": 13, "Au 5d": 1, "the rest": 31}, "states_at_the_fermi_level_per_eV_per_atom_of_its_element": {"Ba 5d": 0.66, "Au 5d": 0.023, "Si 3p": 0.31}}, "ground_state": {"method": "r²SCAN", "program": "our DFT code", "energy_above_hull_meV_per_atom": 64, "magnetic_order": "none"}, "notes_on_the_results": {"notes": ["Within 1.5 eV of the Fermi level the density of states, per eV and atom and averaged over about 0.1 eV, is highest (1.27) at +0.85 eV. Within 1.5 eV of the Fermi level it is lowest (0.16) at the lower end of that range."]}, "run_times": {"this_property": ["Our DFT code, r²SCAN single point with density of states, 2 runs (8 atoms, 392 k-points, 2,940-point k-mesh for the density of states): 30 to 47 s each on 16 vCPUs (AMD EPYC).", "Of these, the runs added for the analysis of the shells (methods run: r²SCAN) used 13 vCPU-minutes.", "Of these, the runs added for the analysis of the Fermi level (methods run: r²SCAN) used 8.0 vCPU-minutes.", "A calculation may also rest on runs that weren't added for it."]}}